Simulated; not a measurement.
{"formula": "Ni5Pd4", "space_group": "I4/mmm", "property": "plasma frequency and Fermi velocity", "method": {"name": "r²SCAN", "program": "The DFT code and BoltzTraP2 26.3.1", "known_error": "In our tests on 28 metals, its plasma frequencies missed the measured ones by 13% in the median and were mostly too high, most of all in the magnets Fe and FeSn, at 1.7 and 2.6 times the measured."}, "notes": ["BoltzTraP2 interpolated the bands from 2948 irreducible k-points. The sums over the Fermi surface are at 300 K, without spin–orbit coupling. The plasma frequency is Drude's, unscreened. All electrons are taken to have one mean free path λ, which isn't calculated. Correlations that make electrons heavier are left out.", "These are the figures of the magnetic order that is given, and can change much with that order.", "The remaining notes are on the crystal's structure and ground state.", "r²SCAN can give a metal moments that are too large, or that the real one lacks, and can choose the wrong order."], "structure": {"cell": {"a": 7.818, "c": 3.725}, "sites": [["Ni", "2a", 0, 0, 0], ["Ni", "8h", 0.3399, 0.3399, 0], ["Pd", "8i", 0.3204, 0, 0]], "relaxed_in": "r²SCAN", "starting_structure": "a calculated one from the Alexandria database"}, "values": {"plasma_frequency_eV": 6.2, "rms_fermi_velocity_1e5_m_per_s": 3.99, "resistivity_times_mean_free_path_1e-16_ohm_m2": 7.27, "lowest_plasma_frequency_eV": 6.19, "highest_plasma_frequency_eV": 6.2, "resistivity_times_mean_free_path_along_best_axis_1e-16_ohm_m2": 6.71, "resistivity_times_mean_free_path_along_worst_axis_1e-16_ohm_m2": 7.58, "spin_polarisation_of_current_percent": 36}, "ground_state": {"method": "r²SCAN", "program": "dft", "energy_above_hull_meV_per_atom": 31, "magnetic_order": "ferromagnetic"}, "notes_on_the_results": {"notes": ["The plasma frequency is 6.20 eV in the ab plane and 6.19 along c, with a root mean square of 6.20.", "The resistivity times λ is 7.58 × 10⁻¹⁶ Ω m² in the ab plane and 6.71 along c, with a harmonic mean of 7.27.", "The mean plasma frequency is 5.12 eV for the majority spin and 3.50 eV for the minority spin, which add in squares. In these sums the two spins have 0.13 and 1.04 states per eV and atom, with root-mean-square velocities of 10.0 and 2.39 × 10⁵ m/s. With one relaxation time, the current's spin polarisation is 36%, in favour of the majority spin."]}, "run_times": {"this_property": ["r²SCAN single point with band energies, 18 runs (9 atoms, 1,029 k-points, spin-polarised): from 15 s to 51 s (both of those: bands at 390 k-points) on 16 vCPUs, summing to 7.4 min.", "BoltzTraP2, band interpolation and Boltzmann transport, 5 runs (9 atoms): from 37 s (17 bands, 78 irreducible k-points) to 2.4 min (18 bands, 2,948 irreducible k-points) on 4 vCPUs (AMD EPYC), summing to 5.5 min.", "Together these used 2.3 vCPU-hours."]}}